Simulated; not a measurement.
{"formula": "Cu3In2GaSe6", "space_group": "C2", "property": "surface energy and band edges", "of": {"face": "(0 0 1)", "terminations": ["CuInSe2, with CuSe at 1.91 Å beneath it as cut", "CuSe, with Ga at 0.14 Å beneath it as cut"]}, "method": {"name": "r²SCAN on a slab, with HSE06 for the band edges that are marked so", "program": "dft", "known_error": "In our tests on ten faces, ionisation energies were on average 0.4 eV off in HSE06 and 0.8 in r²SCAN, and up to 1.1 and 1.7 too low (MgO), and seven faces' affinities 0.3 and 0.4 eV off on average, and up to 0.9 and 1.2; the surface energy is untested."}, "notes": ["The cut breaks 4.3 Cu–Se (2.42 Å), 2.1 Ga–Se (2.44 Å) and 2.1 In–Se (2.62 Å) bonds per nm², for the two new faces together.", "The slab's two sides differ, so its energy and stress are their means, and any pair of numbers is in the order of the terminations.", "The slab is bare and stoichiometric. A learned potential (PET-OMat) chose its cut and starting positions, from which r²SCAN relaxed it, with its middle held. A reconstruction may have been missed.", "The remaining notes are on the crystal's structure and ground state.", "r²SCAN puts Cu's and Ag's filled d levels too high, so such a compound's gap is typically 0.6 to 1.1 eV too narrow, and can close."], "caution": "Some of these results are doubtful; see the notes after them.", "structure": {"cell": {"a": 8.107, "b": 11.491, "c": 12.828, "beta": 108.41}, "sites": [["Cu", "2a", 0, 0, 0], ["Cu", "2b", 0, 0.2508, 0.5], ["Cu", "4c", 0.1661, 0.502, 0.3288], ["Cu", "4c", 0.1717, 0.7517, 0.8412], ["In", "2a", 0, 0.501, 0], ["In", "2b", 0, 0.7516, 0.5], ["In", "4c", 0.1656, 1.0014, 0.3295], ["Ga", "4c", 0.1659, 0.2509, 0.8318], ["Se", "4c", 0.0745, 0.6287, 0.6802], ["Se", "4c", 0.0765, 0.8686, 0.1552], ["Se", "4c", 0.089, 0.3692, 0.1752], ["Se", "4c", 0.0968, 0.1321, 0.6652], ["Se", "4c", 0.2306, 0.3798, 0.4897], ["Se", "4c", 0.2326, 0.1303, -0.0034]], "relaxed_in": "r²SCAN", "starting_structure": "a calculated one from the Materials Project", "slab": {"atoms": 48, "thickness_A": 24.3, "surface_cell": {"a": 7.03, "b": 7.03, "gamma": 109.6}}}, "values": {"mean_surface_energy_J_per_m2": 0.41, "ionisation_energy_eV": [5.05, 5.05], "electron_affinity_eV": [4.85, 4.85], "ionisation_energy_hse06_eV": [5.62, 5.62], "electron_affinity_hse06_eV": [4.67, 4.66], "mean_tensile_surface_stress_averaged_over_directions_N_per_m": 0.3, "outer_atoms_move_out_from_slab_middle_A": [{"Se": {"least": -0.04, "greatest": 0.34}, "Cu": -0.61, "In": -0.62}, {"Cu": -0.62, "Se": -0.01}]}, "ground_state": {"method": "r²SCAN", "program": "dft", "energy_above_hull_meV_per_atom": 4, "magnetic_order": "none"}, "notes_on_the_results": {"notes": ["Those differ slightly, which adds to the error of any difference between the runs, and can by itself fail a check.", "Another cut of this face gives 0.41 J/m², as the mean of its two sides."]}, "run_times": {"this_property": ["The learned potential PET-OMat, first guess at the structure, which DFT may not use (24 atoms): 8 s on 4 vCPUs (AMD EPYC).", "The learned potential PET-OMat, screening and relaxations of candidate slabs, 6 runs: from 72 s (at most 128 atoms, 1 face) to 10 min (at most 128 atoms, 15 faces) on 16 vCPUs (AMD EPYC), summing to 23 min.", "r²SCAN single point, 30 runs: from 21 s (24 atoms, 16 k-points, cell with vacuum) to 18 min (144 atoms, 24 k-points, cell with vacuum) on 16 vCPUs (AMD EPYC), summing to 1.9 h.", "r²SCAN single point, 2 runs (24 atoms, 9 k-points, cell with vacuum): 43 to 45 s each on 4 vCPUs (AMD EPYC).", "r²SCAN relaxation in a fixed cell, 6 runs (cell with vacuum): from 40 s (24 atoms, 16 k-points, 4 steps) to 2.7 min (120 atoms, 4 k-points, 5 steps) on 16 vCPUs (AMD EPYC), summing to 8.9 min.", "r²SCAN single point with band energies, 4 runs: from 21 s (24 atoms, 45 k-points, bands at 1 k-point) to 9.5 min (120 atoms, 9 k-points, bands at 14 k-points, cell with vacuum) on 16 vCPUs (AMD EPYC), summing to 13 min.", "r²SCAN single point with band energies (24 atoms, 30 k-points, bands at 1 k-point): 58 s on 4 vCPUs (AMD EPYC).", "HSE06 single point (24 atoms, 30 k-points): 54 s on 32 vCPUs (AMD EPYC).", "HSE06 single point, 3 runs (cell with vacuum): from 83 s (24 atoms, 9 k-points) to 8.2 min (72 atoms, 4 k-points) on 16 vCPUs (AMD EPYC), summing to 11 min.", "HSE06 single point (24 atoms, 30 k-points): 11 min on 32 vCPUs (Intel Xeon).", "HSE06 single point with band energies (24 atoms, 30 k-points, bands at 5 k-points): 76 s on 32 vCPUs (AMD EPYC).", "Together these used 53 vCPU-hours.", "These runs were for 7 cuts of its faces together."]}}